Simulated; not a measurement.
{"reaction": "MgF2 + H2O → MgF(OH) + HF", "what": "Exchange of F in magnesium difluoride with H2O, in the gas", "ligands": {"OH": "hydroxo"}, "about": "Each species is calculated as one uncharged molecule in vacuum, in its lowest form found, whatever its form in a real solid, liquid or vapour. Molecules are chosen to fill series, and some have never been made.", "series": ["Exchange of F in MF2 with H2O, in the gas", "Exchange of X in MgX2 with H2O, in the gas"], "method": {"program": "The DFT code, in Gaussian basis sets, with all electrons and scalar relativity (X2C).", "structures": "Shapes, conformers and spins were searched with the learned potential OrbMol-v2. The lowest few of each spin were then relaxed in PBE0-D3(BJ), which also gave the harmonic vibrations. That used x2c-TZVPPall on C and H, and the energies' basis on other atoms.", "energies": "Single points on those structures, each with a search for lower electronic states, in x2c-TZVPPall (quadruple zeta from K on) with added diffuse functions, and with no counterpoise correction. Open shells are unrestricted, and so is a singlet where that lowers it. Each species has the spin that is lowest in ωB97M-V, which is the main method. ωB97M(2) is a double hybrid.", "CCSD(T)": "On restricted Hartree–Fock orbitals, in x2c-TZVPPall, plus MP2's change on going to x2c-QZVPPall with added diffuse functions. Hf to Hg instead have cc-pwCVTZ-PP and cc-pwCVQZ-PP, with core potentials. The valence is correlated, with any shells just under it, and the rest is frozen. It isn't extrapolated to a complete basis.", "thermal_terms": "An ideal gas at 1 bar, of rigid rotors with PBE0-D3(BJ)'s unscaled harmonic vibrations. The entropy of modes under about 100 cm⁻¹ is damped by Grimme's formula. Only one conformer counts, so entropies and free energies of floppy molecules are rough. All the methods share these terms, and the spin–orbit shift.", "charges_and_bond_orders": "Intrinsic charges and spin populations come from the DFT code's own form of intrinsic atomic orbitals, and bond orders are Wiberg–Mayer indices in similar orbitals.", "spin_orbit_coupling": "Only degenerate radicals' first-order lowering is counted, from their PBE0 orbitals, or for a free atom from the DFT code's built-in PBE atom."}, "check_against_measurements": "This reaction counts as unchecked, as the check had too few cases like it. On 30 measured exchange enthalpies (nearly all the mean, per ligand, of replacing all of a centre's halides, methyls or hydrides with HF or water), ωB97M-V is off by a mean of 5 kJ/mol (11%), and passes the marks that were set beforehand.", "check_of_the_search": "Of 139 random reactions that were searched again, with 2.5 times the effort and other random starts, 0 of 263 species and 2 of 32 saddles came out over 4 kJ/mol lower. The largest fall in a barrier was 41 kJ/mol (13%). The reaction enthalpies moved by a mean of 0.1 kJ/mol (0.04%). That leaves out 1 whose repeat hadn't ended.", "products_less_reactants": {"enthalpy_at_298_K_kJ_per_mol": {"ωB97M-V": 56.6, "PBE0-D3(BJ)": 56.8, "r²SCAN-D4": 58.0, "ωB97M(2)": 56.8, "CCSD(T)": 55.2}, "agreement": "The 5 values agree on its sign. They span 3 kJ/mol, or 5% of ωB97M-V's.", "its_parts_kJ_per_mol": {"ωB97M-V electronic energy": 61.3, "spin–orbit shift": 0.0, "PBE0-D3(BJ) zero-point energy": -6.4, "heating to 298 K": 1.7}, "PBE0-D3(BJ)_entropy_at_298_K_J_per_mol_K": 13, "ωB97M-V_Gibbs_energy_at_1_bar_kJ_per_mol": {"298 K": 53, "500 K": 50, "700 K": 47}, "D3(BJ)_dispersion's_part_of_PBE0's_value_kJ_per_mol": -0.7}, "barrier": {"path": "One step, in the reactant's spin, in which one molecule of the co-reactant binds to the centre, and passes a hydrogen to the leaving ligand's donor atom. No other mechanism was searched, and one may be faster. Any complex of the two reactants isn't calculated here. Where a Lewis acid meets a base such as NH3 or H2O, the barrier from their complex can be higher by 100 kJ/mol or more.", "no_result": "The search ended on a saddle point, at 17 kJ/mol from the separate reactants in ωB97M-V's enthalpy, but there the moving hydrogen is 3.5 Å from the O that it leaves or joins, with almost no bond to it. So that is the top of a whole molecule's turning or parting, and isn't taken as this step's barrier. The transfer itself may have no saddle, or one that was missed."}, "species": [{"species": "MgF2", "name": "magnesium difluoride", "formula": "F2Mg", "spin": "singlet", "starts_relaxed": {"by the learned potential": 8, "by DFT, until clearly higher": 3}, "in_PBE0-D3(BJ)": {"bonds_to_the_centre": [{"ligand": "F", "count": 2, "distances_Å": {"Mg–F": 1.747}, "bond_order": 0.24, "relaxed_force_constant_N_per_m": 345, "ligand's_intrinsic_charge_e": -0.9}], "angles_degrees": {"F–Mg–F": [180]}, "centre's_charge_e": {"intrinsic": 1.79, "Bader": 1.78}, "dipole_moment_D": 0.01, "highest_filled_level_eV": -10.28, "orbital_gap_eV": 8.51, "zero_point_energy_kJ_per_mol": 10.5, "entropy_at_298_K_J_per_mol_K": 247, "strongest_harmonic_infrared_bands_[cm⁻¹,km/mol]": [[162, 265], [877, 164]], "atoms_Å": "Mg 0.000 0.000 0.000; F 1.627 -0.171 0.613; F -1.627 0.170 -0.612"}}, {"species": "H2O", "name": "water", "formula": "H2O", "smiles": "O", "spin": "singlet"}, {"species": "MgF(OH)", "name": "fluoro(hydroxo)magnesium", "formula": "HFMgO", "spin": "singlet", "starts_relaxed": {"by the learned potential": 24, "by DFT, until clearly higher": 3}, "in_PBE0-D3(BJ)": {"bonds_to_the_centre": [{"ligand": "F", "count": 1, "distances_Å": {"Mg–F": 1.752}, "bond_order": 0.23, "relaxed_force_constant_N_per_m": 336, "ligand's_intrinsic_charge_e": -0.9}, {"ligand": "OH", "count": 1, "distances_Å": {"Mg–O": 1.763}, "bond_order": 0.32, "relaxed_force_constant_N_per_m": 168, "ligand's_intrinsic_charge_e": -0.88}], "angles_degrees": {"F–Mg–O": [177]}, "centre's_charge_e": {"intrinsic": 1.77, "Bader": 1.78}, "dipole_moment_D": 1.89, "highest_filled_level_eV": -8.29, "orbital_gap_eV": 6.85, "zero_point_energy_kJ_per_mol": 36.1, "entropy_at_298_K_J_per_mol_K": 275, "strongest_harmonic_infrared_bands_[cm⁻¹,km/mol]": [[144, 125], [162, 144], [586, 4], [896, 177], [4080, 88]], "atoms_Å": "Mg 0.000 0.000 0.000; F -0.530 0.538 -1.581; O 0.536 -0.616 1.562; H 0.785 -0.538 2.472"}}, {"species": "HF", "name": "hydrogen fluoride", "formula": "HF", "smiles": "F", "spin": "singlet"}], "run_times": ["search over shapes, conformers and spins, with the learned potential OrbMol-v2, 4 runs (2 to 4 atoms): 10 to 20 s each on 4 vCPUs (AMD EPYC).", "PBE0-D3(BJ) relaxations and vibrations, in the DFT code, 4 runs (2 to 4 atoms): 4 to 47 s each on 4 vCPUs (AMD EPYC).", "single points in four functionals, with PBE0's charges and bond orders, in the DFT code, 5 runs (2 to 6 atoms): 9 to 28 s each on 4 vCPUs (AMD EPYC).", "CCSD(T) in a triple-zeta basis, and MP2 in a quadruple-zeta one, in the DFT code, 4 runs (2 to 4 atoms): 3 to 12 s each on 4 vCPUs (AMD EPYC).", "search for the saddle point, with the learned potential OrbMol-v2 (6 atoms): 84 s on 4 vCPUs (AMD EPYC).", "PBE0-D3(BJ) saddle search and vibrations, in the DFT code (6 atoms): 74 s on 4 vCPUs (AMD EPYC).", "CCSD(T) in a triple-zeta basis, and MP2 in a quadruple-zeta one, in the DFT code (6 atoms): 22 s on 8 vCPUs (AMD EPYC)."]}